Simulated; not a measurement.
{"formula": "Ba5PtSe4", "space_group": "I4/mmm", "property": "band gap", "method": {"name": "HSE06, without phonons or spin–orbit coupling, but for the values that name the coupling", "program": "dft", "known_error": "In our tests on nine compounds of Pd, Pt or Ir without moments, none an oxide, fluoride or chloride, HSE06 missed the measured gap by 0.3 eV on average, either way."}, "notes": ["The change that spin–orbit coupling makes to the gap is from HSE06 made self-consistent with it.", "Coordinates of k are in the reciprocal axes of the conventional cell."], "values": {"band_gap_eV": 1.88, "gap_type": "direct", "valence_top_at": "zone-boundary point k = (0.5, 0, 0.5)", "conduction_bottom_at": "zone-boundary point k = (0.5, 0, 0.5)", "least_direct_gap_eV": 1.88, "band_gap_with_spin_orbit_eV": 1.75, "least_direct_gap_with_spin_orbit_eV": 1.75}, "structure": {"cell": {"a": 4.64, "c": 32.767}, "sites": [["Ba", "2a", 0, 0, 0], ["Ba", "4e", 0, 0, 0.1997], ["Ba", "4e", 0, 0, 0.4022], ["Pt", "2b", 0, 0, 0.5], ["Se", "4e", 0, 0, 0.0994], ["Se", "4e", 0, 0, 0.3009]], "relaxed_in": "r²SCAN+rVV10", "starting_structure": "a calculated one from the Alexandria database"}, "ground_state": {"method": "r²SCAN+rVV10", "program": "dft", "energy_above_hull_meV_per_atom": 42, "band_gap_eV": 1.66, "band_gap_with_spin_orbit_eV": 1.4, "magnetic_order": "none"}, "run_times": {"this_property": ["HSE06 single point with band energies, 2 runs (10 atoms, 25 k-points): 22 s (bands at 1 k-point) and 27 s (bands at 5 k-points) on 16 vCPUs (AMD EPYC).", "HSE06+SOC single point with band energies (10 atoms, 25 k-points, bands at 1 k-point): 2.0 min on 32 vCPUs (AMD EPYC).", "Together these used 77 vCPU-minutes."]}}